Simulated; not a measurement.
{"formula": "Ba5AuBi2O", "space_group": "P4/mmm", "property": "plasma frequency and Fermi velocity", "method": {"name": "r²SCAN+rVV10", "program": "The DFT code and BoltzTraP2 26.3.1", "known_error": "In our tests on 28 metals, its plasma frequencies missed the measured ones by 13% in the median and were mostly too high, most of all in the magnets Fe and FeSn, at 1.7 and 2.6 times the measured."}, "notes": ["BoltzTraP2 interpolated the bands from 165 irreducible k-points. The sums over the Fermi surface are at 300 K, without spin–orbit coupling. The plasma frequency is Drude's, unscreened. All electrons are taken to have one mean free path λ, which isn't calculated. Correlations that make electrons heavier are left out."], "structure": {"cell": {"a": 5.205, "c": 12.479}, "sites": [["Ba", "1a", 0, 0, 0], ["Ba", "2e", 0, 0.5, 0.5], ["Ba", "2h", 0.5, 0.5, 0.2494], ["Au", "1c", 0.5, 0.5, 0], ["Bi", "2g", 0, 0, 0.2915], ["O", "1d", 0.5, 0.5, 0.5]], "relaxed_in": "r²SCAN+rVV10", "starting_structure": "a calculated one from the Alexandria database"}, "values": {"plasma_frequency_eV": 1.62, "rms_fermi_velocity_1e5_m_per_s": 3.36, "resistivity_times_mean_free_path_1e-16_ohm_m2": 69.7, "lowest_plasma_frequency_eV": 0.46, "highest_plasma_frequency_eV": 1.96, "resistivity_times_mean_free_path_along_best_axis_1e-16_ohm_m2": 47.5, "resistivity_times_mean_free_path_along_worst_axis_1e-16_ohm_m2": null}, "ground_state": {"method": "r²SCAN+rVV10", "program": "dft", "energy_above_hull_meV_per_atom": 82, "magnetic_order": "none"}, "notes_on_the_results": {"notes": ["The plasma frequency is 1.96 eV in the ab plane and 0.46 along c, with a root mean square of 1.62. On their own k-mesh, these sums have 0.33 states per eV and atom at the Fermi level.", "The resistivity times λ is 47.5 × 10⁻¹⁶ Ω m² in the ab plane and 1100 along c, with a harmonic mean of 69.7. A product of over 999 isn't given as a value, since it is only rough, and the k-mesh's noise can make it far too low."]}, "run_times": {"this_property": ["r²SCAN+rVV10 single point with band energies, 5 runs (9 atoms, 128 k-points): from 8 s (bands at 40 k-points) to 29 s (bands at 320 k-points) on 16 vCPUs (AMD EPYC), summing to 82 s.", "BoltzTraP2, band interpolation and Boltzmann transport, 3 runs (9 atoms, 2 bands): from 2 s (165 irreducible k-points) to 3 s (72 irreducible k-points) on 4 vCPUs (AMD EPYC), summing to 8 s.", "Together these used 22 vCPU-minutes."]}}